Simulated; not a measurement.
{"material": "amorphous Hf₈₃Lu₁₂Al₅ oxynitride with 50% N", "nominal_atomic_percent": {"Al": 1.97, "Hf": 32.78, "Lu": 4.74, "N": 30.25, "O": 30.25}, "how_its_cells_were_made": "The learned potential PET-MAD-S 1.6 cooled 6 melts of about 102 atoms (starting temperature 4400 to 4500 K) at 97 to 99 K/ps, with its pressure corrected to DFT's, to 45% of their starting temperature, and then to 300 K in a few ps. VASP, in r²SCAN+rVV10 without spin, then relaxed each glass's atoms and volume at 0 K. Springs kept the hot anions from pairing. So fast a quench leaves more disorder than a real glass has, and the composition may really crystallise or unmix.", "cells": 6, "density": {"method": "The volume that VASP's r²SCAN+rVV10 gave after the learned potential's quench.", "known_error": "It was 4% from the measured density (root mean square) in 45 oxide glasses and dense films.", "g_per_cm3": 9.73}, "thermal_conductivity": {"method": "Calculated by the harmonic theory of Allen and Feldman, in r²SCAN+rVV10 without spin, by our plane-wave PAW DFT code. That relaxed each cell's atoms again at its volume, to 0.003 eV/Å, and found its force constants by perturbation theory, at 500 eV and Γ. They were interpolated to 4×4×4 wavevectors, with the long-ranged forces of the Born charges. A mode's diffusivity sums its couplings to the others by the heat flux, and we gave that sum's delta function a Gaussian's standard deviation of 1.1 meV, which is four spacings of the lower half of the modes. The modes have Bose–Einstein statistics, and the structure is frozen at every temperature. Anharmonicity, the long free paths of sound waves, any electrons' heat and a film's interfaces are left out.", "known_error": "It usually reads low, and it failed its check on films. For about 55 bulk oxide glasses at room temperature, it gave a median 0.8 of the measured value, and 0.65 to 1.1 for eight in ten. About a quarter of those were measured as diffusivities, which we multiplied by our own heat capacities. For 19 oxide and nitride films the median was 0.8 too, but that range was 0.5 to 1.6, and it predicted the changes between one laboratory's films no better than assuming none. In–Zn and In–Ga–Zn oxides read 0.45 to 0.75, and no oxide of Hf or Zr could be checked. Other temperatures are nearly unchecked, and the cold values can be much lower still, as Si₃N₄'s was at 100 K.", "numerical_tests": "In tests on three to fourteen oxide cells each, other k-points, a higher cutoff or HSE06 moved the value at 300 K by under 2%. Twice the atoms moved Al₂O₃'s by 2%, and SiO₂'s by −1 ± 8%. VASP's force constants, with our own sum, agreed within 3% in two cells.", "at_300_k_w_per_m_k": 0.78, "its_standard_error_over_the_cells": 0.01, "by_cell_at_300_k_w_per_m_k": {"1": 0.807, "2": 0.797, "3": 0.756, "4": 0.726, "5": 0.78, "6": 0.813}, "thermal_diffusivity_at_300_k_mm2_per_s": 0.325, "by_temperature_w_per_m_k": {"100 K": 0.399, "150 K": 0.535, "200 K": 0.642, "250 K": 0.722, "300 K": 0.78, "400 K": 0.854, "500 K": 0.896, "600 K": 0.922}}, "minimum_thermal_conductivity": {"method": "Cahill and Pohl's formula, for comparison, with the speeds of sound from Voigt's averages of VASP's r²SCAN+rVV10 elastic constants. For those a learned potential proposed how the ions follow a strain.", "known_error": "For about 75 oxides and nitrides, the value at 300 K was a median 1.0 times the measured one, and 0.7 to 1.6 for eight in ten. Such cells' Young's moduli average about a fifth under the measured ones, so the speeds are probably a tenth low.", "longitudinal_and_transverse_speeds_km_per_s": [4.8, 2.49], "at_300_k_w_per_m_k": 0.89, "at_high_temperature_w_per_m_k": 0.98}, "thermodynamics": {"method": "Our harmonic sums over the same r²SCAN+rVV10 modes of our DFT code, at constant volume.", "known_error": "They weren't checked against measurements. They leave out anharmonicity, expansion, the glass transition and the configurational entropy.", "heat_capacity_j_per_g_k": {"100 K": 0.111, "150 K": 0.158, "200 K": 0.196, "250 K": 0.225, "300 K": 0.247, "400 K": 0.275, "500 K": 0.291, "600 K": 0.301}, "vibrational_entropy_at_300_k_j_per_k_and_mole_of_atoms": 21.1, "zero_point_energy_mev_per_atom": 67.3}, "vibrations": {"method": "Our sums over the same harmonic r²SCAN+rVV10 modes and Allen–Feldman diffusivities of our DFT code, with the cells pooled. A participation ratio is 1 where all atoms share a mode's energy equally.", "known_error": "They weren't checked against measurements. In four cells of various glasses, VASP's wavenumbers agreed within about 5 cm⁻¹ (root mean square). So small a cell describes the lowest band poorly, and overstates a localised mode's participation ratio.", "columns": ["per cent of the modes", "their mean diffusivity in mm²/s", "per cent of the conductivity at 300 K", "their mean participation ratio at Γ", "per cent of the infrared intensity at Γ, by the Born charges of every cell"], "by_wavenumber_per_cm": {"0 to 50": [2.1, 0.733, 6.4, 0.18, 0.2], "50 to 100": [9.6, 0.436, 16.8, 0.25, 0.9], "100 to 150": [12.3, 0.363, 17.6, 0.26, 1.5], "150 to 200": [9.4, 0.319, 11.6, 0.3, 2.4], "200 to 250": [7.2, 0.209, 5.6, 0.29, 4.7], "250 to 300": [5.1, 0.22, 4.0, 0.26, 11.2], "300 to 350": [5.5, 0.281, 5.2, 0.27, 11.9], "350 to 400": [6.0, 0.316, 5.9, 0.29, 13.1], "400 to 450": [6.4, 0.319, 6.0, 0.29, 11.4], "450 to 500": [6.6, 0.308, 5.5, 0.29, 11.5], "500 to 550": [6.4, 0.292, 4.6, 0.27, 9.4], "550 to 600": [5.5, 0.276, 3.4, 0.26, 7.2], "600 to 650": [4.6, 0.287, 2.6, 0.26, 5.1], "650 to 700": [3.7, 0.301, 2.0, 0.24, 2.6], "700 to 750": [3.6, 0.283, 1.6, 0.22, 2.4], "750 to 800": [3.0, 0.215, 0.9, 0.15, 1.9], "800 to 850": [1.9, 0.125, 0.3, 0.09, 1.6], "850 to 900": [0.7, 0.077, 0.1, 0.04, 0.5], "900 to 950": [0.4, 0.022, 0.0, 0.03, 0.4]}}, "dielectric_response": {"method": "Perturbation theory in r²SCAN+rVV10 by our DFT code, on a shifted 2×2×2 mesh, with the ions' part from the harmonic modes at Γ. One soft mode can dominate that part in a cell, so these are medians over every cell.", "known_error": "These weren't themselves checked against measurements. In 356 oxide cells both constants were a median 2% above those of a method in VASP, whose static constant erred by about 25% against measured oxides. That one was 1.6 to 1.8 times too high for five of nine films with much La or Zr, and only 0.4 to 0.6 of the four highest measured constants, those of Nb₂O₅, SrTa₂O₆, LaLuO₃ and a bismuth borate.", "electronic_dielectric_constant": 5.77, "static_dielectric_constant": 25.7, "mean_born_charges_e": {"Al": 2.82, "Hf": 4.8, "Lu": 3.74, "N": -3.3, "O": -2.7}}, "run_times": ["r²SCAN+rVV10 relaxation, perturbation theory with a field and Allen–Feldman sums in our DFT code, 6 runs (99 to 104 atoms): 878 to 1,191 s each on 16 vCPUs (AMD EPYC)."]}